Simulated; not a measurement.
{"step": "CH3C(CH2)OH* + O* → CH3C(CH)OH* + OH*", "face": "Ru(0001)", "about": "Part of a network of reactions for the thermal atomic layer deposition of Ru on itself. The slab was cut from the crystal at rev-vdW-DF2's lattice (a = 2.711, c = 4.276 Å), and is 6.4 Å thick, with its lowest 50% of atoms held. In rev-vdW-DF2's tests of this slab with Cl, CO and an adatom, a finer k-mesh than the energies' moved an energy of adsorption by up to 0.01 eV (0.5%), a wider cell (where the site was the same) by 0.01 eV (0.6%), and more held layers by 0.07 eV (3.3%), where the percentages are of those energies' mean size.", "method": "Plane-wave PAW DFT in our DFT code. rev-vdW-DF2 made the structures and vibrations, from starts that learned potentials proposed, and r²SCAN+rVV10, optB88-vdW and RPBE are single points on those structures. optB88-vdW is close kin to rev-vdW-DF2, so their agreement shows little, and RPBE has no dispersion, so it binds large fragments too weakly. A star marks what is adsorbed. Each fragment is alone in its cell on a clean face, where a film that grows is crowded and rough. Energies are electronic, with no zero-point energy unless they say so. The slab is Ru64, with its lowest 32 atoms held, in a cell of 1.02 nm² by 25 Å, with a dipole correction. Its k-mesh is 2×2 shifted for structures and 3×3 shifted for energies, which are extrapolated from a Gaussian smearing of 0.2 eV. Each energy had a search for lower electronic states. rev-vdW-DF2's also tested for a magnet, and the other methods have spin only where it found one. Wavenumbers are with the slab held still, so by the reduced mass the stretch of a bond to one of its atoms is too low, by up to about half where that atom is much the lighter. Reactants and products are each at their lowest found, and apart, from runs that aren't among those timed here. Atoms count as bonded within 1.22 times the sum of their covalent radii plus 0.1 Å, and hollows of different stacking aren't told apart.", "search": "The learned potential PET-MAD began 18 scans and 40 guesses with the bonds half made, and refined the lowest, which it also tried at 24 other places. Another learned potential climbed from 32 copies of the lowest tops. DFT tried 3 of the lowest paths, and a lower one may exist. Moves between sites and conformers are taken to be faster than the step. One calculator jumped between all these structures, which is the likely cause of any warning on its trajectory's energy.", "known_errors": ["Against 15 barriers of small molecules on Ru, Rh, Ir and NiAl, derived from measurements (three are those of functionals that match molecular beams, one of them RPBE), the mean absolute error was 0.41 eV (46% of the mean size) in rev-vdW-DF2, 0.50 (55%) in r²SCAN+rVV10, 0.35 (39%) in optB88-vdW and 0.16 (18%) in RPBE. On average rev-vdW-DF2 put the 7 from the gas 0.56 eV (77%) too low, the 5 splittings on the surface 0.29 eV (31%) too low and the 3 recombinations 0.28 eV (22%) too high. In rev-vdW-DF2, 29 differences between them of over 0.2 eV (0.87 on average) were 58% off, and 86% had the right sign. So rev-vdW-DF2 missed our pass mark (0.2 eV and 25%, with differences under 50% off and 85% right in sign). RPBE met it. Trends between faces are barely tested. No measured case had a halogen, a precursor or a large ligand, or was on Mo or a silicide.", "A random 162 steps were searched again on PET-MAD alone, about three times as hard and from another seed. In rev-vdW-DF2 its top was over 0.1 eV lower (about 14% of a typical barrier) in 24, and that much higher in 11. Only 10 of the lower ones were converged saddles that lead to the products, and those were at most 0.5 eV lower.", "As a test of the program alone, VASP made r²SCAN+rVV10 single points on the same structures for 1099 steps of smaller fragments without spin. Its barriers differed from our DFT code's by a mean 0.004 eV (0.6% of their mean size), and by at most 0.03."], "outcome": "The top is a saddle that was converged on DFT's forces, with a negative curvature along its mode. DFT relaxations from its two sides gave the structures before and after it. Those could stop at 0.05 eV/Å, so either may be a shelf and no true minimum.", "top_above_the_reactants_eV": {"rev-vdW-DF2": 1.35, "r²SCAN+rVV10": 1.45, "optB88-vdW": 1.42, "RPBE": 1.38, "range": "0.10 eV, 7% of their mean size (0.10 eV without RPBE)"}, "reaction_energy_eV": {"rev-vdW-DF2": 0.32, "r²SCAN+rVV10": 0.35, "optB88-vdW": 0.35, "RPBE": 0.31, "range": "0.04 eV, 12% of their mean size (0.03 eV without RPBE)", "signs": "agree"}, "rates": {"about": "By transition-state theory, at kT/h over the highest in free energy of the top and the two sides, with no tunnelling, diffusion or count of equivalent paths. Where two fragments meet, a constant is per site, and is to be multiplied by both coverages. The adsorbate's atoms vibrate harmonically on a rigid slab, with imaginary modes and those under 50 cm⁻¹ raised to that, which understates the entropy of what is loosely bound.", "°C": [200, 300, 400], "forward": {"rev-vdW-DF2_zero_point_change_to_the_top_eV": -0.15, "rev-vdW-DF2_prefactor_over_the_top_at_300_°C_per_s": "1.0e+13", "log10_rate_constant_per_s": {"rev-vdW-DF2": [0.1, 2.4, 4.0], "r²SCAN+rVV10": [-0.9, 1.6, 3.4], "optB88-vdW": [-0.6, 1.8, 3.6], "RPBE": [-0.1, 2.2, 3.9], "range": [1.0, 0.8, 0.6], "range_without_RPBE": [1.0, 0.8, 0.6]}}, "backward": {"rev-vdW-DF2_zero_point_change_to_the_top_eV": -0.11, "rev-vdW-DF2_prefactor_over_the_top_at_300_°C_per_s": "4.3e+12", "log10_rate_constant_per_s": {"rev-vdW-DF2": [2.8, 4.5, 5.7], "r²SCAN+rVV10": [2.2, 4.0, 5.3], "optB88-vdW": [2.5, 4.2, 5.5], "RPBE": [2.5, 4.3, 5.5], "range": [0.6, 0.5, 0.4], "range_without_RPBE": [0.6, 0.5, 0.4]}}}, "in_rev-vdW-DF2": {"apart": {"CH3C(CH2)OH*": "C to 2 Ru; H to 1 Ru; C to 1 Ru; O to 1 Ru", "O*": "O to 3 Ru", "CH3C(CH)OH*": "C to 3 Ru; C to 1 Ru; O to 1 Ru", "OH*": "O to 3 Ru"}, "along_the_path": {"before": {"eV_against_the_top_on_the_structures_mesh": -1.1, "parting_C1–H2_Å": 1.1, "forming_H2–O11_Å": 2.48, "bonded": "C to 1 Ru (×2); O to 1 Ru; O to 3 Ru"}, "top": {"eV_against_the_top_on_the_structures_mesh": 0.0, "parting_C1–H2_Å": 1.49, "forming_H2–O11_Å": 1.29, "bonded": "C to 3 Ru; H to 1 Ru; C to 1 Ru; O to 1 Ru; O to 3 Ru"}, "after": {"eV_against_the_top_on_the_structures_mesh": -0.94, "parting_C1–H2_Å": 4.21, "forming_H2–O11_Å": 0.97, "bonded": "C to 3 Ru; C to 1 Ru; O to 1 Ru; O to 3 Ru"}}, "at_the_top": {"bonds_to_the_slab_Å": {"C1–Ru(s)": [2.15, 2.2, 2.46], "H2–Ru(s)": [1.89], "C4–Ru(s)": [2.16], "O9–Ru(s)": [2.29], "O11–Ru(s)": [2.06, 2.11, 2.17]}, "own_bonds_Å": {"C1–C4": 1.45, "C4–C5": 1.5, "C4–O9": 1.45}, "bader_charge_e": -1.02, "bader_charges_e": {"C1": -0.45, "C4": 0.31, "C5": 0.03, "O9": -1.03, "O11": -0.93}, "work_function_eV": {"clean": 5.3, "with_it": 4.48}, "d_band_centre_of_the_bonded_atoms_when_clean_eV": -1.46, "largest_move_of_a_slab_atom_Å": 0.1, "wavenumbers_cm-1": "1564i 98 129 163 227 244 267 291 318 358 425 462 498 521 549 689 735 939 968 1011 1066 1109 1148 1334 1352 1412 1425 1429 2729 2909 2978 3027 3525", "structure_Å": "C1 0.00 0.00 1.64; H2 -0.71 1.30 1.81; H3 -0.83 -0.59 2.12; C4 1.33 -0.30 2.14; C5 1.59 -1.25 3.27; H6 0.92 -2.12 3.18; H7 2.62 -1.62 3.24; H8 1.41 -0.76 4.24; O9 2.17 0.88 2.21; H10 3.06 0.60 2.51; O11 -1.62 2.14 1.42; Ru(s) -1.52 -1.04 0.01; Ru(s) 1.21 -0.99 0.09; Ru(s) -0.14 1.39 0.01; Ru(s) 2.56 1.37 0.01; Ru(s) -2.95 1.34 0.07; Ru(s) -1.52 3.75 0.06"}}, "run_times": ["a search for a fragment's poses with the learned potential PET-MAD (74 atoms): 166 s on 16 vCPUs (AMD EPYC).", "a search for a step's saddles with the learned potential PET-MAD (75 atoms): 1,783 s on 16 vCPUs (AMD EPYC).", "rev-vdW-DF2 search for a saddle and its ends in our DFT code, with the learned potential PET-MAD choosing the steps (75 atoms): 1,006 s on 16 vCPUs (AMD EPYC).", "rev-vdW-DF2 relaxation of a slab in our DFT code (64 atoms): 29 s on 16 vCPUs (AMD EPYC).", "rev-vdW-DF2 single point on a slab in our DFT code, with a search for lower electronic states, 3 runs (64 to 75 atoms): 18 to 319 s each on 16 vCPUs (AMD EPYC).", "r²SCAN+rVV10 single point on a slab in our DFT code, with a search for lower electronic states, 2 runs (64 to 75 atoms): 115 to 258 s each on 16 vCPUs (AMD EPYC).", "optB88-vdW single point on a slab in our DFT code, with a search for lower electronic states, 2 runs (64 to 75 atoms): 35 to 95 s each on 16 vCPUs (AMD EPYC).", "RPBE single point on a slab in our DFT code, with a search for lower electronic states, 2 runs (64 to 75 atoms): 31 to 46 s each on 16 vCPUs (AMD EPYC, Intel Xeon).", "searches for saddles and their ends with a learned potential, and not DFT (75 atoms): 12 s on one shared H100.", "rev-vdW-DF2 force constants of an adsorbate by finite differences in our DFT code, 2 runs (75 atoms): 434 to 751 s each on 16 vCPUs (AMD EPYC)."]}